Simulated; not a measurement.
{"conductor": "Os2Al3 (Os2Al3 type)", "space_group": "I4/mmm (139)", "shape": "a free-standing wire along [100]", "atoms_in_the_bare_cut's_repeat": "Al24Os16", "nominal_diameter_nm_at_r²SCAN's_lattice": 1.5, "series": ["The wires of Os2Al3 (Os2Al3 type) along [100]"], "about": "The ballistic conductance counts the channels that are open along the current, with the atoms at rest. It's the most that this perfect periodic structure could pass, with ideal contacts, and isn't a resistivity: a real line conducts far less once it's longer than a mean free path, and roughness can scatter its surface's states most.", "method": "Plane-wave PAW DFT in VASP, in r²SCAN, PBEsol, RPBE and PBEsol+SOC, at 450 eV, with the datasets Al and Os, about 11 Å of vacuum and no dipole correction. The structure is r²SCAN's, and in PBEsol and RPBE it's scaled evenly to that method's own bulk volume, without being relaxed again. PBEsol+SOC adds spin–orbit coupling to PBEsol's converged potential, without further self-consistency. The self-consistent run, which gives the work function, has a Gaussian smearing of 0.06 eV, and k-points that span 60 Å or more. In its fixed potential we took the bands and their slopes at 63 k-points in r²SCAN, on a mesh that is 3 times as fine near the Fermi level. Our own script then continued each level linearly across its cell of that mesh, found the chemical potential at 300 K, and averaged the number of open channels over the electrons' energies. The bulk's values are calculated likewise, along the same direction. The nominal diameter and cross-section are those of a cylinder that holds the conductor's atoms at the bulk's mean volume for an atom. The excess energy is at 0 K, over as much of the bulk crystal as its atoms make. 1 fΩ m² is 10⁻¹⁵ Ω m², and one quantum is 77.5 µS.", "structure_found_by": "Of the round cuts of about this diameter through the crystal, we took the one that breaks the fewest bonds for its girth and keeps near the formula, by a count of bonds and not by DFT. It keeps r²SCAN's bulk lattice along its axis, in the shortest repeat. PBEsol relaxed all its atoms, both as cut and from a shaken start with no symmetry. The shaken one ended no lower, to within 11 meV, so r²SCAN then relaxed the other. Longer repeats and other packings weren't searched, so it needn't be the lowest form, and a real wire might reconstruct or break up. r²SCAN's relaxation has 0.1 eV of smearing, and k-points that span 80 Å or more. With those it also tried a start with parallel moments and one with mixed signs. The cell is 0.029 eV lower with moments, so it was relaxed again with them, and the other methods start from those. Each method's final run also started from larger moments, whose state is taken, with no further relaxation, if it's over 3 meV lower. Another magnetic order may be lower still.", "tests": "Our sums gave free electrons' exact conductance within 1% in one, two and three dimensions, but they can miscount at a node or a small gap, usually upwards, unless the mesh there is very fine. Several metals' bulk conductances are within about 1% of those that a second code, our DFT code, gave by another method, and CoSi's and CuAl2's within 3%. A finer mesh moved most tested bulks' by at most about 1%. In six wires, of Cu, Ru, Mo, NiAl, CoSi and NbAs, a cutoff of 600 eV, 5 Å more vacuum or denser k-points in the self-consistent run moved r²SCAN's conductance by at most 1.3%, its excess energy by 0.2% and its work function by 0.09 eV (2%). Two other settings matter more. ", "lab_check": "The conductance hasn't been checked against measurements. The work functions missed our check, on 24 clean faces of ten elements, in films of 1.5 nm or more, against Derry, Kern and Worth's recommended values (as arXiv:1902.07811 quotes them). On average r²SCAN's were 0.28 eV (5.9%) off, PBEsol's 0.20 eV (4.2%) and RPBE's 0.41 eV (8.7%), mostly too low, where our mark was 5%. Their changes between faces were 38 to 43% off, against a mark of 35%, though about 89% had the right sign.", "doubts": ["Some of these results are doubtful; see the notes after them."], "results": {"r²SCAN": {"ballistic_conductance_along": {"[100]": {"in_quanta_of_2e2_over_h": 13.5, "per_area_of_the_cross_section_per_fOhm_m2": 0.593, "the_bulk's_per_fOhm_m2": 0.534, "over_the_bulk's": 1.11, "quanta_with_the_chemical_potential_shifted_by_eV": {"-0.2": 14.9, "-0.1": 14.5, "+0.1": 11.8, "+0.2": 12.4}, "percent_in_the_up_spin": 50, "conductivity_over_the_bulk's_if_all_states_had_one_lifetime": 0.802}}, "density_of_states_at_the_chemical_potential_per_eV_and_atom_of_the_conductor": 0.379, "the_bulk's_density_of_states": 0.296, "work_function_eV": 4.19, "excess_energy_eV_per_atom": 0.549, "excess_energy_per_nominal_surface_J_m2": 2.41, "moments_in_the_atoms'_spheres_muB": {"least": -0.26, "most": 0.29, "sum": 0.14}}, "PBEsol": {"lengths_scaled_by": 0.9995, "ballistic_conductance_along": {"[100]": {"in_quanta_of_2e2_over_h": 14.6, "per_area_of_the_cross_section_per_fOhm_m2": 0.642, "the_bulk's_per_fOhm_m2": 0.558, "over_the_bulk's": 1.15, "quanta_with_the_chemical_potential_shifted_by_eV": {"-0.2": 15.2, "-0.1": 14.1, "+0.1": 13.7, "+0.2": 13.6}, "conductivity_over_the_bulk's_if_all_states_had_one_lifetime": 0.761}}, "density_of_states_at_the_chemical_potential_per_eV_and_atom_of_the_conductor": 0.567, "the_bulk's_density_of_states": 0.339, "work_function_eV": 4.21, "excess_energy_eV_per_atom": 0.557, "excess_energy_per_nominal_surface_J_m2": 2.45, "moments_in_the_atoms'_spheres_muB": "none"}, "RPBE": {"lengths_scaled_by": 1.0121, "ballistic_conductance_along": {"[100]": {"in_quanta_of_2e2_over_h": 14.6, "per_area_of_the_cross_section_per_fOhm_m2": 0.629, "the_bulk's_per_fOhm_m2": 0.537, "over_the_bulk's": 1.17, "quanta_with_the_chemical_potential_shifted_by_eV": {"-0.2": 15.2, "-0.1": 14.2, "+0.1": 13.6, "+0.2": 13.7}, "percent_in_the_up_spin": 50, "conductivity_over_the_bulk's_if_all_states_had_one_lifetime": 0.772}}, "density_of_states_at_the_chemical_potential_per_eV_and_atom_of_the_conductor": 0.574, "the_bulk's_density_of_states": 0.349, "work_function_eV": 4.06, "excess_energy_eV_per_atom": 0.478, "excess_energy_per_nominal_surface_J_m2": 2.05, "moments_in_the_atoms'_spheres_muB": {"least": -0.08, "most": 0.12, "sum": 0.07}}, "PBEsol+SOC": {"lengths_scaled_by": 0.9995, "ballistic_conductance_along": {"[100]": {"in_quanta_of_2e2_over_h": 13.0, "per_area_of_the_cross_section_per_fOhm_m2": 0.573, "the_bulk's_per_fOhm_m2": 0.565, "over_the_bulk's": 1.01, "quanta_with_the_chemical_potential_shifted_by_eV": {"-0.2": 14.2, "-0.1": 13.3, "+0.1": 12.9, "+0.2": 13.3}, "conductivity_over_the_bulk's_if_all_states_had_one_lifetime": 0.874}}, "density_of_states_at_the_chemical_potential_per_eV_and_atom_of_the_conductor": 0.46, "the_bulk's_density_of_states": 0.395}}, "agreement_on_the_conductance_per_area": {"[100]": {"range_across_methods_as_percent_of_their_mean": 11, "it_is": "within 3% of the bulk's in at least one method"}}, "inside_the_wire": {"about": "In r²SCAN. The shares of the conductance along [100] weigh each state by its projections on the atoms' spheres, which favour d orbitals.", "a_bond_joins_atoms_of_the_ideal_cut_within_A": 3.2, "percent_of_the_bulk's_bonds_lost": 17, "mean_change_in_a_bond's_length_percent": -0.8, "widest_distance_across_between_nuclei_A": 14.5, "percent_of_atoms_that_lost_a_bond": 60, "percent_of_the_conductance_on_those": 81}, "structure_in_r²SCAN": {"repeat_A": [[3.1062, 0.0, 0.0]], "currents'_directions": {"[100]": [1.0, 0.0, 0.0]}, "atoms_A": [["Al", 0.0, 6.769, 11.87], ["Al", 1.553, 5.245, 10.374], ["Al", 1.553, 8.282, 10.37], ["Os", 0.0, 6.767, 9.081], ["Os", 1.553, 5.217, 13.129], ["Os", 1.553, 8.329, 13.123], ["Al", 0.0, 3.681, 11.837], ["Al", 0.0, 9.853, 11.824], ["Os", 0.0, 3.734, 9.115], ["Al", 0.0, 6.78, 14.633], ["Al", 1.553, 5.25, 7.593], ["Os", 0.0, 9.785, 9.104], ["Al", 1.553, 8.28, 7.586], ["Al", 1.553, 2.161, 10.31], ["Al", 0.0, 3.719, 14.6], ["Os", 1.553, 2.006, 13.002], ["Al", 0.0, 9.854, 14.574], ["Al", 1.553, 11.347, 10.281], ["Os", 0.0, 6.771, 6.036], ["Os", 1.553, 5.262, 16.16], ["Os", 1.553, 11.545, 12.961], ["Os", 1.553, 8.325, 16.144], ["Al", 1.553, 2.238, 7.565], ["Os", 0.0, 3.719, 6.157], ["Al", 0.0, 0.512, 11.683], ["Al", 1.553, 11.279, 7.557], ["Os", 0.0, 9.813, 6.138], ["Os", 0.0, 0.658, 9.009], ["Al", 0.0, 6.8, 17.343], ["Al", 1.553, 5.165, 4.872], ["Al", 0.0, 12.977, 11.56], ["Al", 1.553, 8.366, 4.85], ["Os", 1.553, 2.276, 16.097], ["Os", 0.0, 12.797, 9.036], ["Al", 0.0, 0.943, 14.714], ["Al", 0.0, 3.704, 17.391], ["Os", 1.553, 11.317, 16.055], ["Al", 0.0, 9.898, 17.359], ["Al", 0.0, 12.636, 14.648], ["Al", 1.553, -1.06, 9.789]], "their_moments_muB": [0.0, 0.0, 0.0, 0.0, 0.0, 0.0, 0.0, 0.0, 0.02, 0.0, 0.0, -0.01, 0.0, 0.0, 0.0, -0.01, 0.0, 0.0, 0.0, -0.02, 0.02, 0.02, 0.0, 0.24, 0.0, 0.0, -0.23, 0.0, 0.0, 0.0, 0.0, 0.0, -0.25, 0.07, 0.0, 0.0, 0.27, 0.0, 0.0, 0.0]}, "notes_on_the_results": {"doubts": ["It has moments in r²SCAN, unlike the bulk in these runs. r²SCAN tends to overestimate a metal's moments, so they may be too large or spurious.", "The methods differ by over half on the largest moment, which is part of their spread.", "Its moments gain only 29 meV, on few k-points, and weren't checked on denser ones, which removed some such gains in other wires."]}, "run_times": ["r²SCAN relaxation of a bulk crystal, in VASP, 2 runs (5 atoms): 570 to 587 s each on 16 vCPUs (AMD EPYC, Intel Xeon).", "r²SCAN bands of a bulk crystal, in VASP (5 atoms): 2,963 s on 32 vCPUs (AMD EPYC).", "PBEsol relaxation of a bulk crystal, in VASP, 2 runs (5 atoms): 87 to 147 s each on 16 vCPUs (AMD EPYC).", "PBEsol bands of a bulk crystal, in VASP (5 atoms): 611 s on 32 vCPUs (AMD EPYC).", "RPBE relaxation of a bulk crystal, in VASP, 2 runs (5 atoms): 107 to 230 s each on 16 vCPUs (AMD EPYC).", "RPBE bands of a bulk crystal, in VASP (5 atoms): 566 s on 32 vCPUs (AMD EPYC).", "PBEsol bands with spin–orbit coupling of a bulk crystal, in VASP (5 atoms): 3,142 s on 32 vCPUs (Intel Xeon).", "PBEsol relaxation of a wire, in VASP, 2 runs (40 atoms): 806 to 1,860 s each on 32 vCPUs (AMD EPYC, Intel Xeon).", "r²SCAN relaxation of a wire, in VASP, 2 runs (40 atoms): 1,295 to 2,259 s each on 32 vCPUs (AMD EPYC).", "r²SCAN single point of a wire, in VASP, 3 runs (40 atoms): 1,325 to 3,398 s each on 32 vCPUs (AMD EPYC, Intel Xeon).", "r²SCAN bands of a wire, in VASP (40 atoms): 6,261 s on 32 vCPUs (Intel Xeon).", "r²SCAN single point of a bulk crystal, in VASP (5 atoms): 965 s on 16 vCPUs (AMD EPYC).", "PBEsol bands of a wire, in VASP (40 atoms): 8,075 s on 32 vCPUs (AMD EPYC).", "PBEsol single point of a wire, in VASP (40 atoms): 947 s on 32 vCPUs (AMD EPYC).", "PBEsol single point of a bulk crystal, in VASP (5 atoms): 366 s on 16 vCPUs (Intel Xeon).", "RPBE bands of a wire, in VASP (40 atoms): 3,979 s on 32 vCPUs (AMD EPYC).", "RPBE single point of a wire, in VASP (40 atoms): 1,020 s on 32 vCPUs (AMD EPYC).", "RPBE single point of a bulk crystal, in VASP (5 atoms): 613 s on 16 vCPUs (AMD EPYC).", "PBEsol bands with spin–orbit coupling of a wire, in VASP (40 atoms): 10,717 s on 32 vCPUs (AMD EPYC)."]}